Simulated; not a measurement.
{"formula": "CsHgBr3", "space_group": "C2/c", "property": "electric field gradients and quadrupole couplings", "method": {"name": "r²SCAN+rVV10", "program": "dft", "known_error": "These runs use's own PAW data, which differ from the ground state's."}, "notes": ["The gradients are for atoms at rest. Vzz is the tensor's principal value of largest size. A coupling is the size of eQVzz/h, for the isotope's tabulated quadrupole moment Q (Stone, IAEA, INDC(NDS)-0833, 2021). A site's number counts its element's sites in the structure's order.", "Spin–orbit coupling is left out, which can move the gradients at and beside Hg. In our tests it moved some heavy elements' by next to nothing, and Bi's in Bi₂Se₃ by over half.", "The remaining notes are on the crystal's structure and ground state.", "The gap of a halide in r²SCAN+rVV10 is typically 25 to 35% too narrow, by our tests."], "values": {"sites": {"Cs1": {"Vzz_1e21_V_per_m2": -4.06, "asymmetry": 0.67, "isotope": "133Cs", "quadrupole_coupling_size_MHz": 0.337, "highest_NQR_line_MHz": 0.069}, "Cs2": {"Vzz_1e21_V_per_m2": -1.9, "asymmetry": 0.45, "isotope": "133Cs", "quadrupole_coupling_size_MHz": 0.158, "highest_NQR_line_MHz": 0.033}, "Hg1": {"Vzz_1e21_V_per_m2": -34.6, "asymmetry": 0.12, "Vzz_axis": "towards a neighbouring Br", "isotope": "201Hg", "quadrupole_coupling_size_MHz": 323, "highest_NQR_line_MHz": 162}, "Hg2": {"Vzz_1e21_V_per_m2": -31.9, "asymmetry": 0.05, "Vzz_axis": "towards a neighbouring Br", "isotope": "201Hg", "quadrupole_coupling_size_MHz": 299, "highest_NQR_line_MHz": 149}, "Br1": {"Vzz_1e21_V_per_m2": 25.6, "asymmetry": 0.12, "isotope": "79Br", "quadrupole_coupling_size_MHz": 191, "highest_NQR_line_MHz": 95.7}, "Br2": {"Vzz_1e21_V_per_m2": 25.2, "asymmetry": 0.07, "isotope": "79Br", "quadrupole_coupling_size_MHz": 188, "highest_NQR_line_MHz": 94.2}, "Br3": {"Vzz_1e21_V_per_m2": 42.4, "asymmetry": 0.05, "isotope": "79Br", "quadrupole_coupling_size_MHz": 317, "highest_NQR_line_MHz": 158}, "Br4": {"Vzz_1e21_V_per_m2": 42.5, "asymmetry": 0.08, "isotope": "79Br", "quadrupole_coupling_size_MHz": 318, "highest_NQR_line_MHz": 159}, "Br5": {"Vzz_1e21_V_per_m2": 41.3, "asymmetry": 0.03, "isotope": "79Br", "quadrupole_coupling_size_MHz": 308, "highest_NQR_line_MHz": 154}}}, "structure": {"cell": {"a": 23.465, "b": 7.893, "c": 14.179, "beta": 124.77}, "sites": [["Cs", "4c", 0.25, 0.25, 0], ["Cs", "8f", 0.0898, 0.2244, 0.187], ["Hg", "4e", 0, 0.7445, 0.25], ["Hg", "8f", 0.1636, 0.2421, 0.5799], ["Br", "4d", 0.25, 0.25, 0.5], ["Br", "8f", 0.0762, 0.0188, 0.9334], ["Br", "8f", 0.0828, 0.4808, 0.4554], ["Br", "8f", 0.0927, 0.2975, 0.714], ["Br", "8f", 0.2458, 0.0562, 0.7526]], "relaxed_in": "r²SCAN+rVV10", "starting_structure": "a calculated one from the Materials Project"}, "ground_state": {"method": "r²SCAN+rVV10", "program": "dft", "energy_above_hull_meV_per_atom": 0, "magnetic_order": "none"}, "notes_on_the_results": {"notes": ["We haven't compared a gradient at Hg1 and Hg2 with measurement, so the known error doesn't cover it."]}, "run_times": {"this_property": ["r²SCAN+rVV10 single point with electric field gradients (30 atoms, 45 k-points): 95 s on 4 vCPUs (Intel Xeon)."]}}